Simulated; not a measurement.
{"formula": "C12H30IN6NaO6", "space_group": "R-3", "property": "effective masses", "method": {"name": "r²SCAN+rVV10 without spin–orbit coupling or phonons, as the bare bands' conductivity masses, averaged over each edge's carriers at 300 K", "program": "The DFT code and BoltzTraP2 26.3.1"}, "notes": ["A carrier's mass is the harmonic mean over directions.", "The distance to the next band is the least at one k-point, among the states within 0.1 eV of the edge.", "A density-of-states mass gives the effective density of states at 300 K, and can lie under the conductivity mass where a band isn't parabolic.", "Spin–orbit coupling on its heavy atoms can change the masses markedly.", "The remaining notes are on the crystal's structure and ground state.", "In a crystal of molecules, the gap in r²SCAN+rVV10 was typically 35 to 45% narrower than by G₀W₀ in our tests.", "With spin–orbit coupling a gap in r²SCAN+rVV10 is usually too narrow, so it needn't be nearer the real one than the gap without."], "caution": "Some of these results are doubtful; see the notes after them.", "structure": {"cell": {"a": 10.838, "c": 14.215}, "sites": [["Na", "3a", 0, 0, 0], ["C", "18f", 0.0266, 0.1457, 0.2431], ["C", "18f", 0.0273, 0.148, 0.7875], ["O", "18f", 0.0321, 0.1735, 0.8859], ["N", "18f", 0.0474, 0.2831, 0.2108], ["H", "18f", 0.0324, 0.5608, 0.0958], ["H", "18f", 0.0252, 0.1448, 0.3203], ["H", "18f", 0.0353, 0.2673, 0.8923], ["H", "18f", 0.0458, 0.245, 0.7506], ["H", "18f", 0.0454, 0.4431, 0.8067], ["I", "3b", 0, 0, 0.5]], "relaxed_in": "r²SCAN+rVV10", "starting_structure": "a measured one from the Crystallography Open Database"}, "values": {"electron_mass_mₑ": 0.66, "electron_masses_by_direction_mₑ": {"in the ab plane": 0.59, "along c": 0.86}, "electron_density_of_states_mass_mₑ": 0.66, "effective_density_of_conduction_states_at_300_K_per_cm3": 1.3e+19, "conduction_bottom_at": "Γ", "distance_to_the_next_conduction_band_eV": 1.41, "hole_mass_mₑ": 15, "hole_masses_by_direction_mₑ": {"in the ab plane": 15, "along c": 16}, "hole_density_of_states_mass_mₑ": 12, "effective_density_of_valence_states_at_300_K_per_cm3": 1e+21, "valence_top_at": "Γ", "distance_to_the_next_valence_band_eV": 0.01}, "ground_state": {"method": "r²SCAN+rVV10", "program": "dft", "energy_above_hull_meV_per_atom": 134, "magnetic_order": "none"}, "notes_on_the_results": {"on_the_method": {"known_error": "We have no test on crystals of molecules or on bands as narrow as its holes', whose masses depend strongly on the functional, and whose real carriers often hop as small polarons."}}, "run_times": {"this_property": ["r²SCAN+rVV10 single point with band energies, 5 runs (56 atoms, 3×3×3 k-mesh): from 6 s (bands at 20 k-points) to 30 s (bands at 320 k-points) on 16 vCPUs (AMD EPYC), summing to 1.7 min.", "BoltzTraP2, band interpolation and Boltzmann transport (56 atoms, 7 bands, 253 irreducible k-points): 9 s on 4 vCPUs (AMD EPYC).", "Together these used 28 vCPU-minutes."]}}